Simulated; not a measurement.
{"formula": "Cs2B12Br12", "space_group": "R-3", "property": "relaxed structure and formation energy", "method": {"name": "r²SCAN+rVV10", "program": "dft", "known_error": "On layered crystals in our tests, it missed measured formation enthalpies by 0.08 eV per atom and volumes by 1.9% on average. Its competing phases and elements may have used one too. Put on one zero, their energies agreed within 0.13 meV per atom in nine of ten, but about one magnetic run in fifty ended in another state."}, "notes": ["A learned potential took the relaxation's first steps, and DFT finished it. No distortion of lower symmetry was looked for, except any that an order of spins or orbitals brings, so the crystal may be unstable against one.", "The hull is built from a list of measured and predicted phases of these elements, in the same method. Most of those were relaxed by a learned potential and then loosely by DFT, which in a few left the potential's cell as it was.", "A label such as B1 counts that element's sites, in the structure's order.", "The gap in r²SCAN+rVV10 is typically 20 to 30% too narrow, by our tests."], "values": {"formation_energy_eV_per_atom": -0.758, "energy_above_hull_meV_per_atom": 13, "cohesive_energy_eV_per_atom": 4.41, "band_gap_eV": 3.15, "gap_is_direct": false, "least_direct_gap_eV": 3.23, "density_g_per_cm3": 3.63, "volume_Å3_per_atom": 23.8, "magnetic_order": "none", "dimensions_of_bonding": 2, "is_polar": false, "nearest_neighbours_Å": {"B–B": 1.78, "B–Br": 1.95, "Cs–Br": 3.55}, "neighbours": {"Cs": "9 Br (3 at 3.55, 3 at 3.73 and 3 at 3.99 Å) [3 more Br at 4.59 Å]", "B1": "5 B (2 at 1.78 and 3 at 1.79 Å) and 1 Br at 1.95 Å", "B2": "5 B (4 at 1.78 and 1 at 1.79 Å) and 1 Br at 1.95 Å", "Br1": "1 B at 1.95 Å and 2 Cs at 3.55 and 3.99 Å", "Br2": "1 B at 1.95 Å and 1 Cs at 3.73 Å"}, "lowest_mixture_of_other_formulas": [{"formula": "CsBBr4", "space_group": "P2_1/c", "share_of_atoms": 0.462, "formation_energy_eV_per_atom": -1.124, "structure_is_by_analogy": true}, {"formula": "B", "share_of_atoms": 0.333}, {"formula": "BBr3", "space_group": "P6_3/m", "share_of_atoms": 0.205, "formation_energy_eV_per_atom": -0.555, "structure_is_from": "the Materials Project"}], "energy_above_that_mixture_meV_per_atom": -126}, "structure": {"cell": {"a": 9.692, "c": 22.822}, "sites": [["Cs", "6c", 0, 0, 0.088], ["B", "18f", 0.0283, 0.1178, 0.5591], ["B", "18f", 0.0456, 0.1895, 0.4858], ["Br", "18f", 0.0245, 0.7635, 0.2018], ["Br", "18f", 0.0556, 0.2505, 0.6275]], "relaxed_in": "r²SCAN+rVV10", "before_relaxation": {"source": "a calculated one from the Materials Cloud three-dimensional crystals database, as copied in the data set Massive Atomic Diversity", "space_group": "R-3", "cell": {"a": 9.844, "c": 23.756}, "sites": [["Cs", "6c", 0, 0, 0.0967], ["B", "18f", 0.0233, 0.1146, 0.5569], ["B", "18f", 0.0372, 0.1837, 0.4864], ["Br", "18f", 0.0173, 0.7444, 0.1991], ["Br", "18f", 0.048, 0.2469, 0.6217]]}}, "notes_on_the_results": {"notes": ["The strongest bonds, judged by their lengths, form layers, and the shortest contact between those is Br–Br at 3.96 Å.", "The formation energy is relative to bcc Cs, α-rhombohedral B and solid Br₂.", "The crystal lies 13 meV per atom above another structure of this formula, one from the Materials Project in space group R-3 too but with its atoms arranged differently. That structure has a formation energy of −0.771 eV per atom and 24.8 Å³ per atom, and is listed with 52 atoms in its primitive cell. On its own mesh of k-points, that structure's gap is 3.2 eV in r²SCAN+rVV10.", "No moments survive from a start with parallel spins.", "The band gap is indirect, from the zone-boundary point k = (0, 0, 1.5) to Γ. The least direct gap lies at Γ. Here k is in the reciprocal axes of the conventional cell."]}, "run_times": {"relaxation_and_ground_state": ["The learned potential PET-MAD, first guess at the structure, which DFT may not use (26 atoms): 9 s on 4 vCPUs (Intel Xeon).", "r²SCAN+rVV10 single point, 2 runs (26 atoms): 7 s (16 k-points, spin-polarised) and 10 s (4×4×4 k-mesh) on 16 vCPUs (AMD EPYC).", "r²SCAN+rVV10 relaxation (26 atoms, 16 k-points, 6 steps): 14 s on 16 vCPUs (AMD EPYC).", "r²SCAN+rVV10 single point with band energies, 2 runs (26 atoms, 16 k-points): 8 s (bands at 6 k-points) and 9 s (bands at 38 k-points) on 16 vCPUs (AMD EPYC).", "Together these used 13 vCPU-minutes."]}}